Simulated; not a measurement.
{"formula": "NaAl(SeO4)2", "space_group": "C2/m", "property": "elastic stiffness", "method": {"name": "r²SCAN, from the stresses under strains of about 1% with the atoms relaxed, at 0 K", "program": "dft", "known_error": "In our tests of r²SCAN on semiconductors and insulators without moments, the bulk modulus was typically 6% from the measured one (167 crystals), and the shear modulus 4%, mostly too high (57)."}, "notes": ["The constants are the independent ones, in Voigt's notation, with x along a and y in the plane of a and b.", "The first three moduli are a polycrystal's, as Hill's means of Reuss's and Voigt's bounds, and they give the sound speeds and the Debye temperature. The hydrostatic bulk modulus is a single crystal's, in the limit of zero pressure. The minimum conductivity is Cahill's estimate of what vibrations alone would carry in the same solid fully disordered, at high temperature, and isn't the crystal's.", "An elastically stable crystal can still have unstable vibrations.", "The remaining notes are on the crystal's structure and ground state.", "The gap in r²SCAN is typically 20 to 30% too narrow, by our tests."], "caution": "Some of these results are doubtful; see the notes after them.", "values": {"bulk_modulus_GPa": 46.7, "shear_modulus_GPa": 35.4, "young_modulus_GPa": 84.7, "poisson_ratio": 0.2, "elastically_stable": true, "elastic_constants_GPa": {"C11": 96.6, "C12": 47.1, "C13": 12.7, "C22": 214, "C23": 25.3, "C33": 47.9, "C44": 37.3, "C55": 22.2, "C66": 49.4, "C15": -11.7, "C25": -8.5, "C35": -5.7, "C46": -12.4}, "density_g_per_cm3": 3.68, "hydrostatic_bulk_modulus_GPa": 34.8, "bulk_modulus_bounds_GPa": [34.8, 58.7], "shear_modulus_bounds_GPa": [30.7, 40.0], "universal_anisotropy_index": 2.2, "bulk_over_shear_modulus": 1.32, "young_moduli_along_x_y_z_GPa": [81.2, 183, 43.6], "linear_compressibilities_along_x_y_z_per_TPa": [8.57, 0.9, 19.3], "longitudinal_sound_speed_km_per_s": 5.05, "transverse_sound_speed_km_per_s": 3.1, "mean_sound_speed_km_per_s": 3.42, "debye_temperature_K": 437, "minimum_lattice_thermal_conductivity_W_per_m_K": 1.2}, "structure": {"cell": {"a": 8.071, "b": 5.309, "c": 7.074, "beta": 92.5}, "sites": [["Na", "2a", 0, 0, 0], ["Al", "2c", 0, 0, 0.5], ["Se", "4i", 0.3639, 0, 0.7181], ["O", "4i", 0.2288, 0, 0.5375], ["O", "4i", 0.2912, 0, 0.9256], ["O", "8j", 0.0164, 0.2477, 0.3039]], "relaxed_in": "r²SCAN", "starting_structure": "a calculated one, made by putting other elements into a structure from the Materials Project or the Crystallography Open Database and relaxing it with the learned potential PET-OMat"}, "ground_state": {"method": "r²SCAN", "program": "dft", "energy_above_hull_meV_per_atom": 0, "magnetic_order": "none"}, "notes_on_the_results": {"notes": ["The crystal is so anisotropic that its polycrystal's bulk modulus, and what follows from that, is only a rough guide."]}, "run_times": {"this_property": ["r²SCAN relaxation in a fixed cell for the elastic constants, 9 runs (12 atoms, 128 k-points): from 6 s (1 step) to 25 s (6 steps) on 16 vCPUs, summing to 2.1 min."]}}